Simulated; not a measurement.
{"formula": "LaIr4In2Ge4", "space_group": "I-42m", "property": "plasma frequency and Fermi velocity", "method": {"name": "r²SCAN", "program": "The DFT code and BoltzTraP2 26.3.1", "known_error": "In our tests on 28 metals, its plasma frequencies missed the measured ones by 13% in the median and were mostly too high, most of all in the magnets Fe and FeSn, at 1.7 and 2.6 times the measured."}, "notes": ["BoltzTraP2 interpolated the bands from 102 irreducible k-points. The sums over the Fermi surface are at 300 K, without spin–orbit coupling. The plasma frequency is Drude's, unscreened. All electrons are taken to have one mean free path λ, which isn't calculated. Correlations that make electrons heavier are left out."], "structure": {"cell": {"a": 6.959, "c": 8.717}, "sites": [["La", "2a", 0, 0, 0], ["Ir", "8i", 0.1665, 0.1665, 0.4], ["In", "4c", 0, 0.5, 0], ["Ge", "8i", 0.1782, 0.1782, 0.6909]], "relaxed_in": "r²SCAN", "starting_structure": "a calculated one, made by putting other elements into a structure from the Materials Project or the Crystallography Open Database and relaxing it with the learned potential PET-OMat"}, "values": {"plasma_frequency_eV": 2.32, "rms_fermi_velocity_1e5_m_per_s": 3.86, "resistivity_times_mean_free_path_1e-16_ohm_m2": 35.9, "lowest_plasma_frequency_eV": 1.43, "highest_plasma_frequency_eV": 2.65, "resistivity_times_mean_free_path_along_best_axis_1e-16_ohm_m2": 28.5, "resistivity_times_mean_free_path_along_worst_axis_1e-16_ohm_m2": 75.1}, "ground_state": {"method": "r²SCAN", "program": "dft", "energy_above_hull_meV_per_atom": 0, "magnetic_order": "none"}, "notes_on_the_results": {"notes": ["The plasma frequency is 2.65 eV in the ab plane and 1.43 along c, with a root mean square of 2.32. On their own k-mesh, these sums have 0.27 states per eV and atom at the Fermi level.", "The resistivity times λ is 28.5 × 10⁻¹⁶ Ω m² in the ab plane and 75.1 along c, with a harmonic mean of 35.9."]}, "run_times": {"this_property": ["r²SCAN single point with band energies (11 atoms, 192 k-points, bands at 40 k-points): 32 s on 4 vCPUs (AMD EPYC).", "r²SCAN single point with band energies, 2 runs (11 atoms, 192 k-points): 12 s (bands at 102 k-points) and 39 s (bands at 320 k-points) on 16 vCPUs (AMD EPYC).", "BoltzTraP2, band interpolation and Boltzmann transport, 2 runs (11 atoms, 2 bands): 2 s (40 irreducible k-points) and 2 s (102 irreducible k-points) on 4 vCPUs (Intel Xeon).", "Together these used 16 vCPU-minutes."]}}